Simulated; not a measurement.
{"formula": "Ba2Mn2OSe2F2", "space_group": "I4/mmm", "property": "barrier to an ion's migration", "of": {"ion": "Ba", "charge": 2, "mechanism": "vacancy", "path": "the easiest"}, "method": {"name": "HSE06 in a supercell, on paths from nudged elastic bands in the learned potential PET-OMat", "program": "The DFT code, with UPET 0.3.1 and ASE 3.30 for the paths", "known_error": "In our tests on 21 barriers of charged defects in insulators, nearly all of them vacancies, HSE06 missed the measured one by 0.16 eV on average and was too low in 17, where r²SCAN missed by 0.13 eV; none of those tests was on a magnet."}, "notes": ["The barrier is the least energy, above the lowest form of one isolated vacancy, at which the hops that were found join into an endless path. The energy to make the vacancy, its binding to other defects, and zero-point motion are left out.", "The supercell has 81 atoms and repeats every 12.7 Å, with the crystal's lattice held. The vacancy is made by removing Ba²⁺, against a uniform background charge, so no polaron goes with it. The lattice is r²SCAN's, and HSE06's own could give another barrier. The potential has no notion of charge, so its own energies may be those of another charge.", "The potential's own figures and the size corrections come from structures that the learned potential PET-OMat relaxed and DFT didn't. The potential was trained on PBE, and has no notion of charge.", "Each energy has its own size correction, for the strain between the defect and its periodic copies, which the potential finds in a cell of 324 atoms. By a sum over point charges, the charge's interaction with its copies makes the barrier too high by about 0.7 eV divided by the static permittivity, which wasn't calculated.", "HSE06 samples the supercell's whole zone with one special k-point.", "The search follows a limited number of forms and hops, and can miss a lower path.", "Fixed settings of the search for hops, unless a run says otherwise: BFGS relaxes the defect's forms to 0.015 eV/Å or for 150 steps, whichever comes first. Each hop is first relaxed halfway along, in up to 5 of the roomiest ways past the atoms in between. Only hops that may bear on a barrier, and a few more, get a band, by one of those ways. Another way gets one only if its middle lies below that band's top, so a lower way can be missed. A band starts with 5 to 9 images between its ends, and has springs of 1 eV/Å² and the improved tangent. FIRE moves it to 0.3 eV/Å or for 25 steps, and then, with its top image climbing and looser limits for the others, to 0.04 eV/Å or for 80 steps. A band that passes a resting place is split there. A top image that hasn't settled is then moved on its own, by BFGS. A hop is given up if its ends relax to other places, if over 0.12 eV/Å is left on its top image, or if an atom jumps over 2.2 Å between images. In a larger cell BFGS relaxes each form and saddle to 0.01 eV/Å or for 110 steps, with a saddle kept from moving along its unstable mode, or along its band if none is found. It counts as lost there if its fastest atom's distance to one of its 4 nearest neighbours changes by over 0.3 Å. Any band still running 120 minutes into the search is stopped, and so is any relaxation at 180 minutes.", "Fixed settings of the denser bands in PET-OMat: up to 12 hops that still have no saddle, and may decide the easiest path or the barrier that was asked for, get such bands from two starts, and keep the lower. Those have 7 to 35 images between their ends, whatever number the run has set, and springs of 5 eV/Å². FIRE moves them whole for up to 250 steps, and only then do their top images climb, by BFGS. They are given up 220 minutes into the search, and in this potential the search's other two limits on time are 180 minutes longer than usual.", "Fixed settings of DFT's correction of a hop: it takes up to 10 quasi-Newton steps, which start from the potential's force constants and move no atom over 0.2 Å. They end once the next is predicted to change the energy by under 0.02 eV, or 0.06 after the last that is allowed, and that change is added. A saddle whose first forces reach 0.15 eV/Å (rms) is also tested by a step off it, if any step is left. HSE06 takes its own such steps after the semilocal functional's, from that one's geometry and force constants wherever it has settled the cell.", "The remaining notes are on the crystal's structure and ground state.", "r²SCAN can choose the wrong magnetic order, or give one to a crystal that really has none."], "caution": "Some of these results are doubtful; see the notes after them.", "structure": {"cell": {"a": 4.239, "c": 19.886}, "sites": [["Ba", "4e", 0, 0, 0.1715], ["Mn", "4c", 0, 0.5, 0], ["O", "2a", 0, 0, 0], ["Se", "4e", 0, 0, 0.4073], ["F", "4d", 0, 0.5, 0.25]], "relaxed_in": "r²SCAN", "starting_structure": "a calculated one from the Materials Project"}, "values": {"barrier_eV": 1.67, "path_crosses_the_crystal": "in the ab plane", "hops_calculated_in_DFT": [{"between": "two Ba sites", "length_Å": 4.24, "direction": "along a", "saddle_above_the_lowest_form_eV": 1.67}], "neighbours_of_the_moving_ion": {"at_the_limiting_saddle": "1 F at 2.32 Å, 4 more F at 2.99 Å and 2 Se at 3.07 Å", "nearest_other_atom_there": "Ba at 3.84 Å", "nearest_F_when_it_is_on_its_lattice_site": "4 at 2.63 Å"}, "size_correction_in_the_barrier_eV": -0.15, "by_the_learned_potential_alone": {"barrier_eV": 1.49, "energies_along_the_limiting_hop_without_size_correction_eV": [0.0, 0.26, 0.87, 1.44, 1.64, 1.45, 0.92, 0.3, 0.0], "limiting_hop_bows_by_Å": 0.4}}, "ground_state": {"method": "r²SCAN", "program": "dft", "energy_above_hull_meV_per_atom": 0, "magnetic_order": "antiferromagnetic"}, "notes_on_the_results": {"notes": ["For comparison, r²SCAN by the DFT code puts the limiting saddle 1.71 eV above the same form of the vacancy, with the same correction for the cell's size, where HSE06 has 1.67.", "The supercell's net moment is 0.0 μB with the vacancy at rest, and 0.0 at the saddle. Each was started from one pattern of spins, and other states of the spins or orbitals, which weren't searched, could shift the barrier.", "On the vacancy and the saddle as r²SCAN had relaxed them, HSE06 found forces of 0.04 and 0.04 eV/Å (rms), for which the change from relaxing, under 0.02 eV, was only estimated.", "Of 3 candidate hops, the potential has a finished band for 2. With no correction for the cell's size, it has the limiting hop's top at 1.64 eV. The lowest hop that this calculation left to the potential is one of 4.33 Å, with its top at 1.96 eV. Those with no finished band include one of 6.00 Å along ⟨110⟩, whose roughly relaxed middle lies at 4.98 eV.", "To the potential this lattice is squeezed, with a mean pressure of 3.6 GPa, which can shift its own values. PET-OMat learned the oxides and fluorides of Mn with a Hubbard U. PET-OMat takes no spins as input, and learned mostly from parallel ones.", "In the supercell the potential has 1.64 eV for the saddle that limits its own easiest path, and on the same structures, with no atom moved, a second potential, MACE-MPA-0, has 1.15 eV.", "The remaining notes are on the crystal's structure and ground state.", "Without a U, the gap in r²SCAN of a compound with moments on an open d shell can be several times too narrow."]}, "run_times": {"this_property": ["PBEsol+U single point (9 atoms, 25 k-points, spin-polarised): 7 s on 4 vCPUs (AMD EPYC).", "HSE06 single point, 2 runs (9 atoms, 49 k-points, spin-polarised): 21 to 25 s each on 16 vCPUs (AMD EPYC).", "HSE06 single point, 2 runs (80 atoms, 1 k-point, spin-polarised, charged cell): 2.0 to 2.2 min each on 32 vCPUs (AMD EPYC).", "r²SCAN single point (9 atoms, 49 k-points, spin-polarised): 12 s on 4 vCPUs (AMD EPYC).", "r²SCAN single point, 4 runs (80 atoms, 1 k-point, spin-polarised, charged cell): 26 to 40 s each on 16 vCPUs (AMD EPYC), summing to 2.0 min.", "The learned potential PET-OMat, relaxations and nudged elastic bands for a vacancy's hops, then single points of the smaller cell in MACE-MPA-0 (80 atoms, at least 2 paths, minima and saddles relaxed again with 323 atoms): 3.3 min on 16 vCPUs (AMD EPYC).", "The learned potential PET-OMat, finite-difference Hessian to precondition DFT's steps, 2 runs (80 atoms): 53 to 58 s each on 4 vCPUs (AMD EPYC).", "Together these used 4.0 vCPU-hours."]}}